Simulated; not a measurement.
{"formula": "AgCr2PaO8", "space_group": "I-4m2", "property": "refractive index and optical absorption", "method": {"name": "r²SCAN by independent particles, moved to HSE06's gap, without excitons, local fields, phonons or spin–orbit coupling", "program": "dft", "known_error": "We have no test on magnets, and in our tests on 54 other crystals with direct gaps over 1.2 eV, it missed the refractive index measured below the gap by 3% on average."}, "notes": ["Spin–orbit coupling, which is left out, may change the gap and this spectrum.", "HSE06 can hold up moments and open a false gap in a compound that is really a metal, as many with one d electron or a mixed valence are.", "The onsets share the error of HSE06's gap. In our tests on 44 magnetic insulators of 3d metals, HSE06 missed the measured gap, mostly an edge of absorption, by 0.7 eV on average, and was usually too wide.", "Coordinates of k are in the reciprocal axes of the conventional cell.", "The remaining notes are on the crystal's structure and ground state.", "Few compounds of Pa have been made, so a missing competing phase is likelier than usual.", "r²SCAN can choose the wrong magnetic order, or give one to a crystal that really has none."], "caution": "Some of these results are doubtful; see the notes after them.", "structure": {"cell": {"a": 7.041, "c": 6.436}, "sites": [["Ag", "2a", 0, 0, 0], ["Cr", "2b", 0, 0, 0.5], ["Cr", "2c", 0, 0.5, 0.25], ["Pa", "2d", 0, 0.5, 0.75], ["O", "8i", 0.2064, 0, 0.3455], ["O", "8i", 0.3198, 0, 0.9132]], "relaxed_in": "r²SCAN", "starting_structure": "a calculated one from the Alexandria database"}, "values": {"refractive_index_at_long_wavelengths": 2.4, "electronic_permittivity": 5.76, "refractive_index_at_589_nm": 2.62, "refractive_index_at_589_nm_by_polarisation": {"across c": 2.64, "along c": 2.58}, "birefringence_at_long_wavelengths": 0.013, "birefringence_at_589_nm": 0.059, "abbe_number": null, "onset_of_direct_absorption_at_1_per_μm_eV": 2.4, "onset_above_band_gap_eV": 0.38, "onset_of_direct_absorption_at_10_per_μm_eV": 3.13, "direct_absorption_at_589_nm_per_μm": 0, "efficiency_of_an_ideal_solar_cell_0.5_μm_thick_by_direct_absorption_percent": 12.3}, "ground_state": {"method": "r²SCAN", "program": "dft", "energy_above_hull_meV_per_atom": 83, "magnetic_order": "ferromagnetic", "kind_of_order_is_decided_in_this_method": false}, "notes_on_the_results": {"notes": ["Every transition is moved up by 1.47 eV, which makes the least direct gap 2.23 eV, as in HSE06. The band gap in HSE06 is 2.02 eV, and without phonons nothing is absorbed between the two.", "The transition across r²SCAN's least direct gap, at the zone-boundary point k = (1, 0, 0), is forbidden or nearly so: its Kane energy 2|p|²/m is under 0.01 eV. No transition at that point up to 3.0 eV higher has a mean Kane energy of 1 eV.", "The polarisations' onsets lie close together: their spread, from where one reaches 1 per μm to where all do, is 0.07 eV.", "Up to 9 eV, the mean ε₂, smoothed by 0.1 eV, has peaks of 1.3 at 2.6 eV, 4.8 at 3.4 eV, 7.6 at 5.5 eV and 4.9 at 7.6 eV.", "The mean index rises by 0.1516 from 656 to 486 nm, for an Abbe number of 10.7, which doesn't count, since the crystal absorbs at or near those wavelengths.", "Sunlight (AM1.5G) offers 14.1 mA/cm² above the band gap of 2.02 eV, of which a film 500 nm thick on a mirror, with no reflection at its front, absorbs 7.8 by direct transitions. With only the radiative loss of a perfect absorber with that gap, a film's efficiency would be 12.3%. That is as uncertain as the absorption near the edge.", "The shift exceeds the gap that it corrects, so the strength of the absorption near the edge is uncertain. Where that absorption is strong, the index is uncertain too, even at long wavelengths. In a magnet one shift for all transitions is crude, and those within an ion's own shell, which colour many such crystals, are missing. With Pa, spin–orbit coupling could lower the edge by anything from almost nothing to about 1.2 eV, and no value from this spectrum is corrected for that. If p, d or f levels of Pa form a band edge, spin–orbit coupling mixes them, which can brighten a weak or forbidden transition, though not one that parity forbids. r²SCAN misplaces the f levels of Pa, so the transitions from or to them are unreliable.", "The remaining notes are on the crystal's structure and ground state.", "The magnetic order is undecided, since the lowest states are too close to rank with confidence.", "The gap depends on the order: in r²SCAN and on the same k-points, another state, with opposed spins and no net moment, has a gap that is 0.29 eV wider.", "Without a U, the gap in r²SCAN of a compound with moments on an open d shell can be several times too narrow."]}, "run_times": {"this_property": ["HSE06 single point with band energies (12 atoms, 45 k-points, bands at 4 k-points, spin-polarised): 71 s on 16 vCPUs (AMD EPYC).", "r²SCAN single point with independent-particle optics, 2 runs (12 atoms, 256 k-points, spin-polarised): 2.9 min (1 k-point for the optics, 38 empty bands) and 13 min (58 empty bands, k·p interpolation between the k-points) on 4 vCPUs (Intel Xeon).", "Together these used 84 vCPU-minutes."]}}